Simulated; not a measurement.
{"what": "the Si 2p, Al 2p and O 1s XPS lines at a defect", "defect": "a vacancy of O", "place": "0.6 Å into the amorphous Al₂O₃ from interface 1, amorphous Al₂O₃ under amorphous SiO₂", "stack": "amorphous Al₂O₃ on amorphous SiO₂", "series": ["XPS lines: the O vacancy in a stack of amorphous Al₂O₃ on amorphous SiO₂, by its depth at interface 1, amorphous Al₂O₃ under amorphous SiO₂"], "model": "The clean cell has 235 atoms and is 11.0 × 11.0 Å in the plane. It repeats 11 Å of amorphous Al₂O₃ and 13 Å of amorphous SiO₂, with no vacuum. The periodic stack has 11 Å of amorphous Al₂O₃ and 13 Å of amorphous SiO₂, with two abrupt interfaces and no hydrogen. Both glasses were melted and quenched together, with walls to keep their cations from mixing, on the learned potential NEP89, and then annealed on the learned potential PET-MAD, while a restraint kept the layers from polarising along the normal. This one was chosen from 8 that r²SCAN relaxed, by their energies, gaps, built-in fields and odd coordinations. r²SCAN aged it by keeping whichever of 140 local disturbances lowered it, and relaxed its atoms and its period at a fixed area. It is one model of many possible local structures.", "method": "XPS binding energies by ΔSCF in VASP 6.6.1, with plane waves to 420 eV and PAW potentials, in the screened hybrid HSE06, the meta-GGA r²SCAN and the GGA PBEsol, each self-consistent. A binding energy is the total energy with one core electron taken from one atom, less the ground state's, with the atoms held. The valence electrons relax about the hole. The hole is spherical and has no spin, and the other core electrons are frozen, so there are no multiplets, spin–orbit splittings, satellites or widths. The structures were relaxed beforehand in our DFT code's HSE06. The runs have the one k-point (¼, ¼, ¼). The electron leaves the cell, and the hole's periodic images are removed by this study's own solution of Komsa and Pasquarello's model, with the layers' calculated optical permittivities. That leaves a lone hole at its nearest interface, with the thick layer on each side going on for ever, and with any layer of under 8.5 Å between them as it is. No layer has free carriers. The defect has the lowest form that a search found near its site, from starts that were built by rule or proposed by learned potentials. It's named as it was built, and its bonds show what it became. Only a few of the added and near atoms have a hole. Most near ones were picked for a bond to an added atom or for the largest change of their potential in our DFT code, so they aren't typical. Each charge has the spin that a search for lower electronic states found in our DFT code, and keeps it with the hole. Of the charges that stayed at the defect, those given are up to three that HSE06 has lowest as the Fermi level crosses the gap of amorphous Al₂O₃, with the one at its top, and the neutral one of a bare O vacancy. None under −4 was tried, and those over +4 only for some impurities and added protons. The defect's own images are removed by that model too, with static permittivities, and its cell is lined up with the clean stack at the far atoms. The PAW files are Al_GW, O and Si_GW. VASP's warning from BRMIX comes once, as a charged cell's run starts from neutral atoms' densities, and is harmless there. Where mixing didn't settle, a run went on by direct minimisation, and any error from FEXCP is that first try's.", "known_errors": "Against measurements, this study's HSE06 values (r²SCAN's at metals) were off on average by 0.32 eV (28.4%) in 55 shifts of atoms at interfaces or defects (with the right sign in 50 of the 51 of 0.3 eV or more), 0.33 eV (12.1%) in 16 shifts between layers (with the right sign in 16 of the 16 of 0.3 eV or more) and 0.42 eV (42% of a typical shift of 1 eV) in 38 lines counted from another element's or from a metal's Fermi level. Our marks are 25% with nine right signs in ten for each of the first two groups, and 0.5 eV for the third. By those, the first misses. Without GeO₂'s values, whose miss led us to change Ge's PAW file, the first group was 0.29 eV (26.6%) off, and the first misses. 49 more measured values have no calculated one. A measured peak's assignment to a bonding is itself often inferred, and some were measured on another shell, as Ga's and Ge's 3d. Of the shifts in the first two groups, Si's 36 were 0.20 eV (10.8%) off; O's 12 were 0.50 eV (32.1%) off. As a test of the frozen core, HSE06's shifts between gas molecules were set against all-electron ΔSCF in PySCF: Si 2p was, on average over 5 shifts, 0.26 eV (12%) too large; Al 2p was, on average over 2 shifts, 0.15 eV (12%) off; O 1s was, on average over 15 shifts, 0.02 eV (1%) off. In r²SCAN, a cell of twice the area moved six shifts in three clean stacks by up to 0.04 eV (4% of a shift of 1 eV), and a 4 × 4 mesh of k-points by up to 0.01. A shift between two layers includes this model's interface dipole. Its error can only be judged from the band offsets, which have the functional's own error too. Over this study's defects the size checks average 0.02, 0.03 and 0.07 eV at charges 0, ±1 and ±2 (about 9, 3 and 6% of the initial-state changes), though far-reaching forms have none. At ±3 and ±4, where few have one, the correction for the defect's images averages 0.4 eV (25%). No higher charge has one, so those are the least sure. ", "conventions": "A shift is positive where the binding energy is higher, and counts from a layer's mean line in the clean stack: Si 2p from that of the amorphous SiO₂ and Al 2p and O 1s from that of the amorphous Al₂O₃. A mean line is that of the layer's regular inner atoms, with their mean initial state and the mean screening of up to three of them. A shift's initial-state part is that of the core's Kohn–Sham level in the ground state, and its final-state part is the rest, which comes from how the hole is screened. Each binding energy is calculated as a difference from the same line in a gas, and put on an absolute scale by the measured Si 2p at 107.3 eV in SiH₄ (as given in Ozaki, arXiv:1607.05544, 2016), Al 2p at 79.33 eV in Al(C₅H₇O₂)₃ (as given in Schaaf, Lawrence Berkeley Laboratory preprint LBL-4176, 1975, on an old scale that is probably about 0.2 eV low) and O 1s at 539.9 eV in H₂O (as given in Huang, J. Chem. Theory Comput., 20, 7990, 2024). A shift uses no measured value. The valence edge of amorphous Al₂O₃ is its bulk's, at the layer's middle in the clean stack, in each functional's own bands, and a crystal's includes spin–orbit coupling. Its distance from this cell's last filled level is our DFT code's, with r²SCAN's for PBEsol. A measurement from the Fermi level is higher by that level's height over the edge. An IAO charge is an atom's charge in our DFT code's intrinsic atomic orbitals, in HSE06, without the hole. Atoms keep their numbers in the clean stack. A depth counts from the plane that divides two layers, which an interface's own atoms can lie on either side of. Interface 1 is amorphous Al₂O₃ under amorphous SiO₂. Interface 2 is amorphous Al₂O₃ over amorphous SiO₂. Added atoms follow the last. A change is an atom's binding energy with the defect, less its own in the clean stack. Places in Å count from the defect's centre, with z across the layers. A size check is what a cell of twice the area, relaxed again, would add to a line's initial-state part, going by the potential at that atom in our DFT code's HSE06. The values don't include it.", "mean_lines_of_the_clean_stack": [{"line": "Al 2p", "layer": "amorphous Al₂O₃", "inner_atoms": 24, "of_which_a_hole_counts_in_the_mean": 3, "shift_eV": "the zero", "Al 2p binding energy from the valence edge of amorphous Al₂O₃, eV": {"HSE06": 72.06, "r²SCAN": 72.88, "PBEsol": 73.17}, "standard_deviation_of_their_initial_state_shifts_in_PBEsol_eV": 0.43, "slope_of_the_layer's_initial_state_shifts_along_z_in_PBEsol_eV_per_nm": -0.09, "part of the line that is screening by the other layers, in the continuum model, eV": 0.03}, {"line": "O 1s", "layer": "amorphous Al₂O₃", "inner_atoms": 36, "of_which_a_hole_counts_in_the_mean": 3, "shift_eV": "the zero", "O 1s binding energy from the valence edge of amorphous Al₂O₃, eV": {"HSE06": 528.57, "r²SCAN": 529.46, "PBEsol": 529.8}, "standard_deviation_of_their_initial_state_shifts_in_PBEsol_eV": 0.51, "slope_of_the_layer's_initial_state_shifts_along_z_in_PBEsol_eV_per_nm": -0.09, "part of the line that is screening by the other layers, in the continuum model, eV": 0.03}, {"line": "Si 2p", "layer": "amorphous SiO₂", "inner_atoms": 17, "of_which_a_hole_counts_in_the_mean": 3, "shift_eV": "the zero", "Si 2p binding energy from the valence edge of amorphous Al₂O₃, eV": {"HSE06": 100.19, "r²SCAN": 101.01, "PBEsol": 101.13}, "standard_deviation_of_their_initial_state_shifts_in_PBEsol_eV": 0.2, "slope_of_the_layer's_initial_state_shifts_along_z_in_PBEsol_eV_per_nm": -0.02, "part of the line that is screening by the other layers, in the continuum model, eV": -0.04}, {"line": "O 1s", "layer": "amorphous SiO₂", "inner_atoms": 33, "of_which_a_hole_counts_in_the_mean": 3, "shift_eV": {"HSE06": 0.68, "r²SCAN": 0.68, "PBEsol": 0.68}, "O 1s binding energy from the valence edge of amorphous Al₂O₃, eV": {"HSE06": 529.25, "r²SCAN": 530.14, "PBEsol": 530.48}, "standard_deviation_of_their_initial_state_shifts_in_PBEsol_eV": 0.16, "slope_of_the_layer's_initial_state_shifts_along_z_in_PBEsol_eV_per_nm": -0.02, "part of the line that is screening by the other layers, in the continuum model, eV": -0.04}], "the_same_atoms_in_the_clean_stack": [{"atom": "Si132", "place": "0.2 Å into the amorphous Al₂O₃ from interface 1", "bonds_angstrom": {"O128": 1.593, "O110": 1.605, "O65": 1.614, "O208": 1.682}, "iao_charge": 1.76, "Si 2p shift, eV": {"HSE06": -0.82, "r²SCAN": -0.82, "PBEsol": -0.81}, "parts_of_PBEsol's_shift_eV": {"initial_state": -0.62, "final_state": -0.19}}, {"atom": "Al38", "place": "2.2 Å into the amorphous Al₂O₃ from interface 1", "bonds_angstrom": {"O128": 1.718, "O96": 1.751, "O98": 1.751, "O70": 1.756}, "iao_charge": 1.34, "Al 2p shift, eV": {"HSE06": -0.7, "r²SCAN": -0.69, "PBEsol": -0.65}, "parts_of_PBEsol's_shift_eV": {"initial_state": -0.78, "final_state": 0.13}}, {"atom": "O54", "place": "0.5 Å into the amorphous Al₂O₃ from interface 1", "bonds_angstrom": {"Si156": 1.617, "Al2": 1.741}, "bond_angles_degrees": [131], "iao_charge": -0.92, "O 1s shift, eV": {"HSE06": -0.06, "r²SCAN": -0.04, "PBEsol": -0.07}, "parts_of_PBEsol's_shift_eV": {"initial_state": -0.18, "final_state": 0.11}}], "with_the_defect": [{"charge": "+2", "net_spin_moment_mu_B": 0, "Fermi levels at which our DFT code's HSE06 has it lowest of the charges that stayed at the defect, in eV over the valence edge of amorphous Al₂O₃ where that layer comes nearest, in a gap of 5.44 eV": [0.0, 2.64], "place": "0.6 Å into the amorphous Al₂O₃ from interface 1", "new_bonds_angstrom": {"Al38–O81": 1.93, "O54–Si132": 1.79}, "atoms_with_a_hole": [{"atom": "Si132", "which": "2.8 Å from the defect's centre", "place": "0.4 Å into the amorphous Al₂O₃ from interface 1", "bonds_angstrom": {"O110": 1.561, "O65": 1.598, "O208": 1.627, "O54": 1.792}, "iao_charge": 1.76, "Si 2p shift, eV": {"HSE06": 1.38, "r²SCAN": 1.34, "PBEsol": 1.25}, "parts_of_PBEsol's_shift_eV": {"initial_state": 1.5, "final_state": -0.25}, "change_eV": {"HSE06": 2.2, "r²SCAN": 2.16, "PBEsol": 2.07}, "parts_of_PBEsol's_change_eV": {"initial_state": 2.12, "final_state": -0.05}, "size_check_eV": -0.04}, {"atom": "Al38", "which": "2.6 Å from the defect's centre", "place": "3.0 Å into the amorphous Al₂O₃ from interface 1", "bonds_angstrom": {"O98": 1.698, "O70": 1.74, "O96": 1.752, "O81": 1.93}, "iao_charge": 1.4, "Al 2p shift, eV": {"HSE06": 1.38, "r²SCAN": 1.35, "PBEsol": 1.31}, "parts_of_PBEsol's_shift_eV": {"initial_state": 1.23, "final_state": 0.08}, "change_eV": {"HSE06": 2.07, "r²SCAN": 2.04, "PBEsol": 1.96}, "parts_of_PBEsol's_change_eV": {"initial_state": 2.0, "final_state": -0.04}, "size_check_eV": -0.06}, {"atom": "O54", "which": "4.6 Å from the defect's centre", "place": "0.4 Å into the amorphous Al₂O₃ from interface 1", "bonds_angstrom": {"Si156": 1.773, "Si132": 1.792, "Al2": 1.909}, "bond_angles_degrees": [106, 116, 127], "iao_charge": -0.85, "O 1s shift, eV": {"HSE06": 3.04, "r²SCAN": 3.0, "PBEsol": 2.83}, "parts_of_PBEsol's_shift_eV": {"initial_state": 2.89, "final_state": -0.06}, "change_eV": {"HSE06": 3.1, "r²SCAN": 3.04, "PBEsol": 2.9}, "parts_of_PBEsol's_change_eV": {"initial_state": 3.07, "final_state": -0.17}, "size_check_eV": -0.02}], "near_atoms_angstrom": {"O57": [0.72, -2.4, 0.22], "Al38": [-1.05, -0.05, -2.41], "O98": [-2.31, 0.34, -1.34], "O208": [1.25, 2.31, -0.72], "O70": [0.54, 0.63, -2.63], "Si132": [0.0, 2.82, 0.19], "O65": [0.12, 2.27, 1.69], "O110": [-1.36, 2.46, -0.49], "O80": [-0.96, -1.6, 2.27], "Si162": [-0.5, -2.71, 1.22], "O96": [-0.92, -1.79, -2.48], "Al6": [-2.96, 1.75, -0.34], "O224": [-1.8, -3.07, 0.29], "Al11": [2.15, -2.93, -0.59], "Al49": [0.98, 2.45, -2.58], "Al13": [-1.83, -2.87, -1.44], "O64": [3.35, -1.61, -0.5], "O54": [-0.02, 4.61, 0.2]}, "PBEsol's initial-state changes of the near atoms' lines, with no hole, eV": {"O57 1s": 1.21, "Al38 2p": 2.0, "O98 1s": 1.32, "O208 1s": 1.43, "O70 1s": 1.22, "Si132 2p": 2.12, "O65 1s": 1.4, "O110 1s": 1.55, "O80 1s": 1.13, "Si162 2p": 1.08, "O96 1s": 1.29, "Al6 2p": 1.19, "O224 1s": 0.87, "Al11 2p": 0.95, "Al49 2p": 0.94, "Al13 2p": 1.05, "O64 1s": 0.71}}, {"charge": "0", "net_spin_moment_mu_B": 0, "Fermi levels at which our DFT code's HSE06 has it lowest of the charges that stayed at the defect, in eV over the valence edge of amorphous Al₂O₃ where that layer comes nearest, in a gap of 5.44 eV": [2.66, 5.44], "place": "0.6 Å into the amorphous Al₂O₃ from interface 1", "atoms_with_a_hole": [{"atom": "Si132", "which": "1.5 Å from the defect's centre", "place": "0.3 Å into the amorphous Al₂O₃ from interface 1", "bonds_angstrom": {"O110": 1.629, "O65": 1.64, "O208": 1.709, "Al38": 2.388}, "iao_charge": 1.26, "Si 2p shift, eV": {"HSE06": -1.73, "r²SCAN": -1.77, "PBEsol": -1.63}, "parts_of_PBEsol's_shift_eV": {"initial_state": -0.93, "final_state": -0.7}, "change_eV": {"HSE06": -0.91, "r²SCAN": -0.96, "PBEsol": -0.81}, "parts_of_PBEsol's_change_eV": {"initial_state": -0.3, "final_state": -0.51}, "size_check_eV": 0.0}, {"atom": "Al38", "which": "1.6 Å from the defect's centre", "place": "2.0 Å into the amorphous Al₂O₃ from interface 1", "bonds_angstrom": {"O96": 1.769, "O98": 1.769, "O70": 1.776, "Si132": 2.388}, "iao_charge": 0.99, "Al 2p shift, eV": {"HSE06": -0.98, "r²SCAN": -1.02, "PBEsol": -0.91}, "parts_of_PBEsol's_shift_eV": {"initial_state": -0.63, "final_state": -0.28}, "change_eV": {"HSE06": -0.29, "r²SCAN": -0.33, "PBEsol": -0.26}, "parts_of_PBEsol's_change_eV": {"initial_state": 0.14, "final_state": -0.4}, "size_check_eV": 0.01}, {"atom": "O54", "which": "5.3 Å from the defect's centre", "place": "0.5 Å into the amorphous Al₂O₃ from interface 1", "bonds_angstrom": {"Si156": 1.615, "Al2": 1.739}, "bond_angles_degrees": [132], "iao_charge": -0.92, "O 1s shift, eV": {"HSE06": -0.07, "r²SCAN": -0.05, "PBEsol": -0.07}, "parts_of_PBEsol's_shift_eV": {"initial_state": -0.19, "final_state": 0.12}, "change_eV": {"HSE06": -0.01, "r²SCAN": 0.0, "PBEsol": 0.0}, "parts_of_PBEsol's_change_eV": {"initial_state": 0.0, "final_state": 0.0}, "size_check_eV": -0.05}], "near_atoms_angstrom": {"Si132": [0.11, 1.46, 0.24], "Al38": [-0.5, -0.1, -1.47], "O65": [0.7, 1.64, 1.76], "O98": [-2.18, 0.46, -1.41], "O208": [1.33, 2.19, -0.7], "O57": [0.8, -2.52, 0.36], "O110": [-1.23, 2.37, 0.11], "O70": [0.63, 0.62, -2.64], "O96": [-0.66, -1.7, -2.18], "O80": [-0.94, -1.62, 2.3], "Si162": [-0.46, -2.81, 1.33], "Al6": [-2.85, 1.77, -0.28], "O224": [-1.73, -3.14, 0.33], "Al13": [-1.74, -2.83, -1.39], "Al49": [1.0, 2.47, -2.51], "Al11": [2.17, -2.99, -0.57], "O64": [3.38, -1.65, -0.52], "O54": [0.23, 5.32, 0.04]}, "PBEsol's initial-state changes of the near atoms' lines, with no hole, eV": {"Si132 2p": -0.3, "Al38 2p": 0.14, "O65 1s": -0.04, "O98 1s": -0.01, "O208 1s": -0.19, "O57 1s": 0.29, "O110 1s": -0.1, "O70 1s": -0.07, "O96 1s": -0.1, "O80 1s": 0.18, "Si162 2p": 0.12, "Al6 2p": -0.08, "O224 1s": 0.05, "Al13 2p": -0.1, "Al49 2p": -0.14, "Al11 2p": 0.14, "O64 1s": 0.01}}], "agreement_of_the_functionals_on_the_changes": {"margin": 0.1, "all methods": {"on_each_atom's_sign": {"agree": 5, "disagree": 0, "too_close_to_tell": 1}, "on_each_pair's_order": {"agree": 15, "disagree": 0}}, "r²SCAN against HSE06": {"on_each_atom's_sign": {"agree": 5, "disagree": 0, "too_close_to_tell": 1}, "on_each_pair's_order": {"agree": 15, "disagree": 0}, "mean_difference": -0.035, "mean_absolute_difference_as_percent_of_the_mean_size": 2.7, "mean_absolute_difference_in_changes_between_atoms_as_percent_of_their_mean_size": 1.4}, "PBEsol against HSE06": {"on_each_atom's_sign": {"agree": 5, "disagree": 0, "too_close_to_tell": 1}, "on_each_pair's_order": {"agree": 15, "disagree": 0}, "mean_difference": -0.05, "mean_absolute_difference_as_percent_of_the_mean_size": 6.8, "mean_absolute_difference_in_changes_between_atoms_as_percent_of_their_mean_size": 7.1}}, "median minutes for one hole on 32 CPUs, with each functional starting from the last one's orbitals": {"PBEsol": 2.7, "r²SCAN": 3.0, "HSE06": 12.8}, "run_times": ["single points of the ground state in VASP, in PBEsol, then r²SCAN, then HSE06, 3 runs (234 to 235 atoms): 1,311 to 1,848 s each on 32 vCPUs (AMD EPYC, Intel Xeon).", "single points with a core hole in VASP, in PBEsol, then r²SCAN, then HSE06, 21 runs (234 to 235 atoms): 819 to 1,622 s each on 32 vCPUs (AMD EPYC, Intel Xeon)."]}